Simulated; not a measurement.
{"formula": "Ni3Rh4", "space_group": "Immm", "property": "plasma frequency and Fermi velocity", "method": {"name": "r²SCAN", "program": "The DFT code and BoltzTraP2 26.3.1", "known_error": "In our tests on 28 metals, its plasma frequencies missed the measured ones by 13% in the median and were mostly too high, most of all in the magnets Fe and FeSn, at 1.7 and 2.6 times the measured."}, "notes": ["BoltzTraP2 interpolated the bands from 2888 irreducible k-points. The sums over the Fermi surface are at 300 K, without spin–orbit coupling. The plasma frequency is Drude's, unscreened. All electrons are taken to have one mean free path λ, which isn't calculated. Correlations that make electrons heavier are left out.", "These are the figures of the magnetic order that is given, and can change much with that order.", "The remaining notes are on the crystal's structure and ground state.", "r²SCAN can give a metal moments that are too large, or that the real one lacks, and can choose the wrong order."], "caution": "The crystal's structure or ground state is in some doubt; see the notes after the results.", "structure": {"cell": {"a": 2.635, "b": 3.674, "c": 18.327}, "sites": [["Ni", "2a", 0, 0, 0], ["Ni", "4i", 0, 0, 0.1396], ["Rh", "4i", 0, 0, 0.2859], ["Rh", "4i", 0, 0, 0.4286]], "relaxed_in": "r²SCAN", "starting_structure": "a calculated one from the Alexandria database"}, "values": {"plasma_frequency_eV": 5.31, "rms_fermi_velocity_1e5_m_per_s": 3.46, "resistivity_times_mean_free_path_1e-16_ohm_m2": 6.87, "lowest_plasma_frequency_eV": 4.37, "highest_plasma_frequency_eV": 6.41, "resistivity_times_mean_free_path_along_best_axis_1e-16_ohm_m2": 4.89, "resistivity_times_mean_free_path_along_worst_axis_1e-16_ohm_m2": 9.92, "spin_polarisation_of_current_percent": -17}, "ground_state": {"method": "r²SCAN", "program": "dft", "energy_above_hull_meV_per_atom": 39, "magnetic_order": "ferromagnetic"}, "notes_on_the_results": {"notes": ["The plasma frequency is 6.41 eV along a, 4.94 along b and 4.37 along c, with a root mean square of 5.31.", "The resistivity times λ is 4.89 × 10⁻¹⁶ Ω m² along a, 7.61 along b and 9.92 along c, with a harmonic mean of 6.87.", "The mean plasma frequency is 3.41 eV for the majority spin and 4.07 eV for the minority spin, which add in squares. In these sums the two spins have 0.48 and 0.67 states per eV and atom, with root-mean-square velocities of 3.45 and 3.46 × 10⁵ m/s. With one relaxation time, the current's spin polarisation is 17%, in favour of the minority spin.", "The remaining notes are on the crystal's structure and ground state.", "Another structure of this formula, one from Alexandria in space group Cm, lies 8 meV per atom below the crystal.", "The ground state leaves out spin–orbit coupling, which is strong on Rh, and can change or remove the moments, and with them the order and any gap."]}, "run_times": {"this_property": ["r²SCAN single point with band energies, 13 runs (7 atoms, 1,152 k-points, spin-polarised): from 18 s (bands at 481 k-points) to 45 s (bands at 320 k-points) on 16 vCPUs, summing to 6.3 min.", "BoltzTraP2, band interpolation and Boltzmann transport, 4 runs (7 atoms): from 13 s (27 bands, 147 irreducible k-points) to 70 s (27 bands, 2,888 irreducible k-points) on 4 vCPUs (AMD EPYC), summing to 2.1 min.", "Together these used 1.8 vCPU-hours."]}}